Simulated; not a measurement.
{"formula": "ZnGa6Sn2", "space_group": "C2/m", "property": "orbital make-up of the electronic states", "method": {"name": "r²SCAN, with Löwdin's projections of the states", "program": "our DFT code", "known_error": "In our tests on 61 crystals, our DFT code and VASP agreed within 0.05 eV on a centre and 1 point on a share nine times in ten, but another choice of orbitals often changes a share by 10 to 60% of itself, and typically moves a centre by 0.1 eV, or by 0.3 for an early metal's d and 0.7 for a metal's p."}, "notes": ["Our DFT code projects the states on free atoms' orbitals, made orthogonal by Löwdin's method, and our own script averages over energy, so counts and shares are approximate.", "A shell's centre is the mean energy of the middle 80% of its filled states, over all its element's atoms, and its marks are the means around their 10% and 90% points. Its count includes its share of the bonds, so a formally empty shell has one too.", "In our tests against measurement (in arXiv:1505.05245 and arXiv:2007.11150), r²SCAN put the d states of Zn and Cd 1.6 to 3.2 eV too high.", "Energies are from the Fermi level, and states are counted down to −17 eV. A shell may have gaps between its marks, so its centre is a mean and needn't be a level. Weight in a distant band can pull a mark far out, and the centre too.", "Densities of states are of both spins, and are converged to about 5%, except beside narrow peaks and in dips. Those at the Fermi level are averaged over about 0.1 eV, so beside a steep edge they take in its tail.", "The rest of the states lies in shells that aren't named, such as most elements' outer s, or in no orbital, as between the atoms. Most metals' empty p shells aren't projected on, so their neighbours' counts and shares take in part of that weight.", "These states are calculated without spin–orbit coupling, which would split Sn 5p.", "The remaining notes are on the crystal's structure and ground state.", "r²SCAN puts grey tin, the reference for Sn, about 0.1 eV per atom too far below white tin, the metal (against the real difference in Mehl et al., arXiv:2010.07168). So a metal's formation energy can be about 0.1 eV too high for each Sn atom, as our fit to measured intermetallics also finds, with a wide scatter. That changes its energy above the hull only where elemental Sn is a competing phase."], "values": {"filled_shells": {"Zn 3d": {"electrons_per_atom": 9.9, "centre_eV": -8.02, "lower_mark_eV": -8.2, "upper_mark_eV": -7.7}, "Ga 4s": {"electrons_per_atom": 1.3, "centre_eV": -5.72, "lower_mark_eV": -9.8, "upper_mark_eV": -1.3}, "Ga 4p": {"electrons_per_atom": 1.9, "centre_eV": -3.88, "lower_mark_eV": -8.9, "upper_mark_eV": -0.6}, "Sn 5s": {"electrons_per_atom": 1.3, "centre_eV": -7.15, "lower_mark_eV": -10.3, "upper_mark_eV": -2.2}, "Sn 5p": {"electrons_per_atom": 2.4, "centre_eV": -3.46, "lower_mark_eV": -8.0, "upper_mark_eV": -0.7}}, "states_at_the_fermi_level_per_eV_per_atom": 0.4, "mean_states_per_eV_per_atom_in_ranges_from_the_fermi_level": {"−1.5 to 0 eV": 0.38, "−0.3 to 0 eV": 0.4, "0 to 0.3 eV": 0.35, "0 to 1.5 eV": 0.38}, "shares_at_the_fermi_level_percent": {"Ga 4p": 50, "Ga 4s": 21, "Sn 5p": 19, "Sn 5s": 5, "Zn 3d": 1, "the rest": 5}, "states_at_the_fermi_level_per_eV_per_atom_of_its_element": {"Zn 3d": 0.02, "Ga 4s": 0.12, "Ga 4p": 0.3, "Sn 5s": 0.097, "Sn 5p": 0.35}}, "structure": {"cell": {"a": 13.092, "b": 6.931, "c": 4.369, "beta": 100.09}, "sites": [["Zn", "2a", 0, 0, 0], ["Ga", "4h", 0, 0.215, 0.5], ["Ga", "8j", 0.1585, 0.2237, 0.094], ["Sn", "4i", 0.3367, 0, 0.4227]], "relaxed_in": "r²SCAN", "starting_structure": "a calculated one from the Alexandria database"}, "ground_state": {"method": "r²SCAN", "program": "our DFT code", "energy_above_hull_meV_per_atom": 136, "magnetic_order": "none"}, "notes_on_the_results": {"notes": ["Within 1.5 eV of the Fermi level the density of states, per eV and atom and averaged over about 0.1 eV, is highest (0.48) at +1.35 eV. Within 1.5 eV of the Fermi level it is lowest (0.29) at +0.30 eV."]}, "run_times": {"this_property": ["Our DFT code, r²SCAN single point with density of states (9 atoms, 288 k-points, 1,815-point k-mesh for the density of states): 52 s on 16 vCPUs (Intel Xeon)."]}}